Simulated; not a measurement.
{"formula": "Cs3Pb2PaS6", "space_group": "C2/m", "property": "electric field gradients and quadrupole couplings", "method": {"name": "r²SCAN+rVV10", "program": "dft", "known_error": "In our tests on 74 crystals, 83 quadrupole couplings of various elements lay typically 10% from the measured ones, and within 25% four times in five, though small ones can be far off."}, "notes": ["The gradients are for atoms at rest. Vzz is the tensor's principal value of largest size. A coupling is the size of eQVzz/h, for the isotope's tabulated quadrupole moment Q (Stone, IAEA, INDC(NDS)-0833, 2021). A site's number counts its element's sites in the structure's order. The gradients are calculated with harder PAW data than usual, which can change the gradients at elements other than Pa by about a tenth.", "Spin–orbit coupling is left out, which can move the gradients at and beside Pb and Pa. In our tests it moved some heavy elements' by next to nothing, and Bi's in Bi₂Se₃ by over half.", "The remaining notes are on the crystal's structure and ground state.", "Few compounds of Pa have been made, so a missing competing phase is likelier than usual.", "Without spin–orbit coupling, the gap in r²SCAN+rVV10 of a compound of Pb, Bi or Po can be far wider than the real one, as it is in PbTe and Bi₂Te₃.", "With spin–orbit coupling a gap in r²SCAN+rVV10 is usually too narrow, so it needn't be nearer the real one than the gap without."], "caution": "Some of these results are doubtful; see the notes after them.", "structure": {"cell": {"a": 7.384, "b": 12.72, "c": 8.26, "beta": 106.97}, "sites": [["Cs", "2a", 0, 0, 0], ["Cs", "4g", 0, 0.3211, 0], ["Pb", "4h", 0, 0.1654, 0.5], ["Pa", "2d", 0, 0.5, 0.5], ["S", "4i", 0.2649, 0, 0.6933], ["S", "8j", 0.2125, 0.3491, 0.6867]], "relaxed_in": "r²SCAN+rVV10", "starting_structure": "a calculated one from the Alexandria database"}, "values": {"sites": {"Cs1": {"Vzz_1e21_V_per_m2": -15.5, "asymmetry": 0.11, "isotope": "133Cs", "quadrupole_coupling_size_MHz": 1.29, "highest_NQR_line_MHz": 0.275}, "Cs2": {"Vzz_1e21_V_per_m2": -14.1, "asymmetry": 0.1, "isotope": "133Cs", "quadrupole_coupling_size_MHz": 1.17, "highest_NQR_line_MHz": 0.251}, "Pb": {"Vzz_1e21_V_per_m2": -1.32, "asymmetry": 0.94}, "Pa": {"Vzz_1e21_V_per_m2": 11.3, "asymmetry": 0.23, "Vzz_axis": "at 57° to its shortest bond (to S)"}, "S1": {"Vzz_1e21_V_per_m2": -3.05, "asymmetry": 0.25, "isotope": "33S", "quadrupole_coupling_size_MHz": 5.11, "highest_NQR_line_MHz": 2.58}, "S2": {"Vzz_1e21_V_per_m2": -3.13, "asymmetry": 0.01, "isotope": "33S", "quadrupole_coupling_size_MHz": 5.26, "highest_NQR_line_MHz": 2.63}}}, "ground_state": {"method": "r²SCAN+rVV10", "program": "dft", "energy_above_hull_meV_per_atom": 0, "magnetic_order": "none"}, "notes_on_the_results": {"notes": ["Where the asymmetry is near 1, Vzz's sign and axis say little."]}, "run_times": {"this_property": ["r²SCAN+rVV10 single point with electric field gradients (12 atoms, 5×5×5 k-mesh, 800 eV cutoff): 88 s on 16 vCPUs (Intel Xeon)."]}}